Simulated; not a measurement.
{"formula": "HfCrAl", "space_group": "Imma", "property": "magnetic ordering temperature, exchange couplings and magnons", "method": {"name": "r²SCAN linear response, with a classical Monte Carlo", "program": "The DFT code and UppASD 6.0.2"}, "notes": ["The spins are turned slightly, with all the electrons free to relax, and the energy is mapped on E = −Σ J e·e over pairs of unit vectors, so a positive J favours parallel spins.", "The response is on a k-mesh of 500 points, with 132 empty bands and a smearing of 0.1 eV.", "The model leaves out anisotropy, which can hold a collinear order against a small gain.", "The Curie–Weiss temperature is much rougher than an ordering temperature, and can have the wrong sign where couplings compete.", "A coupling's neighbours are the number of such pairs that an atom of its first site has, on average.", "The values leave out spin–orbit coupling.", "The remaining notes are on the crystal's structure and ground state.", "r²SCAN puts the magnetic metals Cr, Fe and Co too low in energy beside many of their compounds, so one that has been made can seem unstable, most of all where that element is among its competing phases.", "r²SCAN can give a metal moments that are too large, or that the real one lacks, and can choose the wrong order.", "r²SCAN's large moments on Cr made several metals' volumes over 5% too large in our tests."], "caution": "Some of these results are doubtful; see the notes after them.", "structure": {"cell": {"a": 5.187, "b": 5.304, "c": 7.4}, "sites": [["Hf", "4e", 0, 0.25, 0.6215], ["Cr", "4c", 0.25, 0.25, 0.25], ["Al", "4a", 0, 0, 0]], "relaxed_in": "r²SCAN", "starting_structure": "a calculated one from the Alexandria database"}, "values": {"neel_temperature_K": null, "mean_field_temperature_K": null, "curie_weiss_temperature_K": 2190, "model_keeps_the_order": false, "magnon_bandwidth_meV": null, "mean_spins_with_what_they_induce_μB": {"Cr": 11.89}, "chief_couplings": [{"pair": "Cr–Cr", "distance_Å": 2.59, "neighbours": 2, "spins": "opposed", "J_meV": -138.2}, {"pair": "Cr–Cr", "distance_Å": 4.55, "neighbours": 4, "spins": "half opposed", "J_meV": 54.2}, {"pair": "Cr–Cr", "distance_Å": 5.24, "neighbours": 4, "spins": "half opposed", "J_meV": 37.3}, {"pair": "Cr–Cr", "distance_Å": 5.24, "neighbours": 2, "spins": "opposed", "J_meV": -12.9}, {"pair": "Cr–Cr", "distance_Å": 5.24, "neighbours": 2, "spins": "parallel", "J_meV": 5.4}, {"pair": "Cr–Cr", "distance_Å": 5.3, "neighbours": 2, "spins": "opposed", "J_meV": 33.7}, {"pair": "Cr–Cr", "distance_Å": 5.9, "neighbours": 4, "spins": "parallel", "J_meV": 25.4}, {"pair": "Cr–Cr", "distance_Å": 6.9, "neighbours": 8, "spins": "half opposed", "J_meV": 4.5}, {"pair": "Cr–Cr", "distance_Å": 8.77, "neighbours": 2, "spins": "parallel", "J_meV": 8.7}, {"pair": "Cr–Cr", "distance_Å": 8.77, "neighbours": 2, "spins": "opposed", "J_meV": 5.2}]}, "ground_state": {"method": "r²SCAN", "program": "dft", "energy_above_hull_meV_per_atom": 47, "magnetic_order": "antiferromagnetic"}, "notes_on_the_results": {"notes": ["With all its spins parallel, the crystal lies 251 meV per spin above this order in r²SCAN, which is far more than in the model. So its spins don't follow the model, and none of these values can be relied on.", "In this calculation it is a metal.", "All of one atom's couplings add up to: Cr +350 meV. In such a sum each counts as positive where it favours this order. The model fades them out between 7 and 14 Å, and each sum is of the faded ones, though the chief couplings are given whole. Pairs that the crystal's symmetry relates have different couplings in this order, which no Heisenberg model on a rigid lattice would give. One cause may be that the order strains the cell, so that the pairs' lengths differ from those listed by up to 0.02 Å. The couplings are therefore averaged, and then add up to: Cr +318 meV. In the model, parallel spins lie 123 meV per spin below this order, with the structure held.", "Cooled in UppASD, the model ends in another collinear order, 120 meV per spin below this order. That gain is 43.7% of the cooled state's energy. In that state the Cr–Cr pairs at 2.59 Å that are opposed in this order have a mean cosine of +1.00, and the Cr–Cr pairs at 4.55 Å that are opposed in this order have a mean cosine of +1.00. That is for the averaged couplings. With those that were calculated, a small turn lowers this order's energy markedly, so a canted state or another order may lie lower.", "In a classical Monte Carlo (UppASD) the cooled state orders at 1710 K, against 2190 K in mean field. Since that state isn't the collinear order that was calculated, neither of its temperatures is given as a value. Couplings from small turns may not hold so far from the calculated order, so they suggest only that turning some spins would lower it. The order's stiffness depends on distant couplings, which fade out of the model between 7 and 14 Å, so the Monte Carlo's figure is rough.", "The remaining notes are on the crystal's structure and ground state.", "In its magnetic order, a distortion strains the crystal by up to 0.6% and shifts atoms by up to 0.01 Å, which is averaged out in the structure that is given."]}, "run_times": {"this_property": ["r²SCAN single point (12 atoms, 72 k-points, spin-polarised, light settings): 25 s on 4 vCPUs (Intel Xeon).", "r²SCAN single point with exchange couplings (12 atoms, 500 k-points, spin-polarised): 1.9 h on 16 vCPUs (Intel Xeon).", "UppASD, classical Heisenberg Monte Carlo temperature scan with the model's ground state (4 spins and 488 couplings per cell, supercells of some thousands of spins): 68 s on 16 vCPUs (AMD EPYC).", "Together these used 31 vCPU-hours."]}}